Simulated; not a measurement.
{"formula": "Sr2Pt2In", "space_group": "C2/c", "property": "surface energy and work function", "of": {"face": "(0 0 1)", "terminations": ["In, with Sr at 0.83 Å beneath it as cut", "Sr, with 2 Pt at 1.19 Å beneath it as cut"]}, "method": {"name": "r²SCAN on a slab", "program": "dft", "known_error": "In our r²SCAN tests, work functions were 0.2 eV too low on average and up to 0.7 (37 faces of 16 crystals), and five elements' mean surface energies within 21% of measurement; compounds' are untested."}, "notes": ["The surface stress is rough: in our test on one face of a metal, it went from 0.8 to 1.9 N/m with the mesh and the thickness.", "The cut breaks 12.8 Sr–In (3.52 to 3.62 Å), 12.8 Sr–Pt (3.24 to 3.25 Å), 9.6 Sr–Sr (3.83 to 3.85 Å) and 6.4 Pt–In (2.76 to 2.78 Å) bonds per nm², for the two new faces together.", "The slab's two sides differ, so its energy and stress are their means, and any pair of numbers is in the order of the terminations.", "The slab is bare and stoichiometric. A learned potential (PET-OMat) chose its cut and starting positions, from which r²SCAN relaxed it, with its middle held. A reconstruction may have been missed, and no other thickness was tried.", "The values leave out spin–orbit coupling."], "values": {"mean_surface_energy_J_per_m2": 0.93, "work_function_eV": [3.37, 2.22], "mean_tensile_surface_stress_averaged_over_directions_N_per_m": 1.1, "outer_atoms_move_out_from_slab_middle_A": [{"In": -0.15}, {"Sr": -0.06}]}, "structure": {"cell": {"a": 10.353, "b": 6.016, "c": 8.31, "beta": 103.2}, "sites": [["Sr", "8f", 0.1478, 0.1429, 0.1469], ["Pt", "8f", 0.1376, 0.3615, 0.502], ["In", "4e", 0, 0.6327, 0.25]], "relaxed_in": "r²SCAN", "starting_structure": "a measured one from the Crystallography Open Database", "slab": {"atoms": 20, "thickness_A": 16.2, "surface_cell": {"a": 5.99, "b": 5.99, "gamma": 60.3}}}, "ground_state": {"method": "r²SCAN", "program": "dft", "energy_above_hull_meV_per_atom": 0, "magnetic_order": "none"}, "notes_on_the_results": {"notes": ["Another cut of this face gives 0.89 J/m², as the mean of its two sides.", "Another cut of this face gives 0.89 J/m²."]}, "run_times": {"this_property": ["The learned potential PET-OMat, first guess at the structure, which DFT may not use (10 atoms): 8 s on 4 vCPUs (Intel Xeon).", "The learned potential PET-OMat, screening and relaxations of candidate slabs, 3 runs (at most 112 atoms): from 31 s (1 face) to 2.7 min (15 faces) on 16 vCPUs, summing to 4.0 min.", "r²SCAN relaxation in a fixed cell, 6 runs (cell with vacuum): from 44 s (30 atoms, 28 k-points, 4 steps) to 2.5 min (30 atoms, 35 k-points, 6 steps) on 16 vCPUs (AMD EPYC), summing to 9.1 min.", "r²SCAN single point, 11 runs: from 22 s (10 atoms, 900 k-points) to 2.6 min (40 atoms, 60 k-points, cell with vacuum) on 16 vCPUs, summing to 16 min.", "Together these used 7.7 vCPU-hours.", "These runs were for 6 cuts of its faces together."]}}